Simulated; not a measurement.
{"formula": "KTaO3", "space_group": "Pm-3m", "property": "the gap and the moments in a hybrid functional", "method": {"name": "a hybrid functional, starting from the crystal as relaxed in r²SCAN", "program": "dft", "settings": {"hybrid": "r2SCAN0"}, "run_in": "r²SCAN0", "as_run": ["The DFT code calculated the crystal as relaxed in r²SCAN, with no atom moved, in r²SCAN0, which has 25% exact exchange at every range, with the rest of exchange and correlation from r²SCAN."], "in_general": "Bands and any moments are made self-consistent in the hybrid from the ground state's magnetic order, with atoms held and without spin–orbit coupling. The less a crystal screens, the more exact exchange it needs. In our tests against 125 nonmagnetic solids' measured gaps, HSE06 was mostly nearer where PBE0 gave under 5 eV, which averaged 0.5 too wide. PBE0 was nearer above. Beyond 6.5 eV both fell short. The DFT code gives the levels and the moments, and our own scripts find the band edges among them."}, "notes": ["The DFT code calculated the crystal as relaxed in r²SCAN, with no atom moved, in r²SCAN0, which has 25% exact exchange at every range, with the rest of exchange and correlation from r²SCAN."], "structure": {"cell": {"a": 3.99}, "sites": [["K", "1a", 0, 0, 0], ["Ta", "1b", 0.5, 0.5, 0.5], ["O", "3c", 0, 0.5, 0.5]], "relaxed_in": "r²SCAN", "starting_structure": "a measured one from the Crystallography Open Database"}, "values": {"band_gap_by_r²SCAN0_in_eV": 4.64}, "notes_on_the_results": {"notes": ["Band gap (r²SCAN0): 4.64 eV, indirect, from R to Γ. The least direct gap is 5.29 eV, at Γ. r²SCAN's own gap is 2.62 eV, and its least direct gap is 3.26 eV."]}, "run_times": {"this_calculation": ["r²SCAN0 single point (5 atoms, 128 k-points): 6 s on 16 vCPUs (Intel Xeon)."]}}